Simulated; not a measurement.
{"formula": "Ca2Mg3Ir2", "space_group": "C2/m", "property": "electric field gradients and quadrupole couplings", "method": {"name": "r²SCAN", "program": "dft", "known_error": "These runs use's own PAW data, which differ from the ground state's."}, "notes": ["The gradients are for atoms at rest. Vzz is the tensor's principal value of largest size. A coupling is the size of eQVzz/h, for the isotope's tabulated quadrupole moment Q (Stone, IAEA, INDC(NDS)-0833, 2021). A site's number counts its element's sites in the structure's order.", "Spin–orbit coupling is left out, which can move the gradients at and beside Ir. In our tests it moved some heavy elements' by next to nothing, and Bi's in Bi₂Se₃ by over half."], "caution": "Some of these results are doubtful; see the notes after them.", "structure": {"cell": {"a": 10.354, "b": 4.257, "c": 7.482, "beta": 113.86}, "sites": [["Ca", "4i", 0.3543, 0, 0.2056], ["Mg", "2a", 0, 0, 0], ["Mg", "4i", 0.1461, 0, 0.4336], ["Ir", "4i", 0.3593, 0, 0.7981]], "relaxed_in": "r²SCAN", "starting_structure": "a calculated one from the Alexandria database"}, "values": {"sites": {"Ca": {"Vzz_1e21_V_per_m2": -3.02, "asymmetry": 0.54, "isotope": "43Ca", "quadrupole_coupling_size_MHz": 2.98, "highest_NQR_line_MHz": 0.619}, "Mg1": {"Vzz_1e21_V_per_m2": 3.05, "asymmetry": 0.23, "isotope": "25Mg", "quadrupole_coupling_size_MHz": 14.7, "highest_NQR_line_MHz": 4.36}, "Mg2": {"Vzz_1e21_V_per_m2": 1.93, "asymmetry": 0.72, "isotope": "25Mg", "quadrupole_coupling_size_MHz": 9.3, "highest_NQR_line_MHz": 2.58}, "Ir": {"Vzz_1e21_V_per_m2": -14.7, "asymmetry": 0.94, "Vzz_axis": "towards a neighbouring Mg", "isotope": "191Ir", "quadrupole_coupling_size_MHz": 290, "highest_NQR_line_MHz": 165}}}, "ground_state": {"method": "r²SCAN", "program": "dft", "energy_above_hull_meV_per_atom": 34, "magnetic_order": "none"}, "notes_on_the_results": {"notes": ["By Löwdin's projections in the DFT code, Ir's d orbitals hold 8.66 electrons, and dxy + dx²−y² − (dxz + dyz)/2 − dz² is +0.05, with z along the axis of Vzz. These counts move charge from anions to cations, so they compare only between sites with like neighbours, and to about 0.03 electron. A positive imbalance makes Vzz more positive, but uneven p orbitals, which aren't counted, often outweigh it.", "The gradient at Ir is less sure than the known error says.", "At Ca, Mg1 and Mg2, a coarser mesh of k-points may change the gradient by up to a quarter, or by 0.04 × 10²¹ V/m² where it is small.", "Where the asymmetry is near 1, Vzz's sign and axis say little."]}, "run_times": {"this_property": ["r²SCAN single point with electric field gradients (7 atoms, 2,800 k-points): 85 s on 16 vCPUs (Intel Xeon).", "r²SCAN single point with electric field gradients on a coarser k-mesh as a check (7 atoms, 1,323 k-points): 1.9 min on 4 vCPUs (Intel Xeon).", "r²SCAN single point (7 atoms, 576 k-points): 26 s on 4 vCPUs (AMD EPYC).", "Together these used 32 vCPU-minutes."]}}